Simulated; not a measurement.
{"formula": "Y5CoIn2", "space_group": "Pbam", "property": "orbital make-up of the electronic states", "method": {"name": "r²SCAN, with Löwdin's projections of the states", "program": "our DFT code", "known_error": "In our tests on 61 crystals, our DFT code and VASP agreed within 0.05 eV on a centre and 1 point on a share nine times in ten, but another choice of orbitals often changes a share by 10 to 60% of itself, and typically moves a centre by 0.1 eV, or by 0.3 for an early metal's d and 0.7 for a metal's p."}, "notes": ["Our DFT code projects the states on free atoms' orbitals, made orthogonal by Löwdin's method, and our own script averages over energy, so counts and shares are approximate.", "A shell's centre is the mean energy of the middle 80% of its filled states, over all its element's atoms, and its marks are the means around their 10% and 90% points. Its count includes its share of the bonds, so a formally empty shell has one too.", "Energies are from the Fermi level, and states are counted down to −12 eV, or −17 for Y 4d, In 5s and In 5p. A shell may have gaps between its marks, so its centre is a mean and needn't be a level. Weight in a distant band can pull a mark far out, and the centre too.", "Densities of states are of both spins, and are converged to about 5%, except beside narrow peaks and in dips. Those at the Fermi level are averaged over about 0.1 eV, so beside a steep edge they take in its tail.", "The rest of the states lies in shells that aren't named, such as most elements' outer s, or in no orbital, as between the atoms. Most metals' empty p shells aren't projected on, so their neighbours' counts and shares take in part of that weight.", "The d shell of Y is wide enough to take in part of the neighbours' states, so its weight in the filled states and at the Fermi level can be too high.", "These states are calculated without spin–orbit coupling, which would split In 5p.", "The remaining notes are on the crystal's structure and ground state.", "r²SCAN puts the magnetic metals Cr, Fe and Co too low in energy beside many of their compounds, so one that has been made can seem unstable, most of all where that element is among its competing phases.", "r²SCAN can give a metal moments that are too large, or that the real one lacks, and can choose the wrong order."], "caution": "The crystal's structure or ground state is in some doubt; see the notes after the results.", "structure": {"cell": {"a": 6.806, "b": 12.66, "c": 4.945}, "sites": [["Y", "2a", 0, 0, 0], ["Y", "4g", 0.1132, 0.2851, 0], ["Y", "4h", 0.1734, 0.5899, 0.5], ["Co", "2c", 0, 0.5, 0], ["In", "4h", 0.1264, 0.8465, 0.5]], "relaxed_in": "r²SCAN", "starting_structure": "a guess, made by putting other elements into a known structure and scaling its cell"}, "values": {"filled_shells": {"Y 4d": {"electrons_per_atom": 2.0, "centre_eV": -1.43, "lower_mark_eV": -4.0, "upper_mark_eV": -0.3}, "Co 3d": {"electrons_per_atom": 7.8, "centre_eV": -2.02, "lower_mark_eV": -3.0, "upper_mark_eV": -0.9}, "In 5s": {"electrons_per_atom": 1.2, "centre_eV": -5.68, "lower_mark_eV": -6.5, "upper_mark_eV": -3.7}, "In 5p": {"electrons_per_atom": 2.6, "centre_eV": -1.63, "lower_mark_eV": -3.4, "upper_mark_eV": -0.5}}, "states_at_the_fermi_level_per_eV_per_atom": 0.52, "mean_states_per_eV_per_atom_in_ranges_from_the_fermi_level": {"−1.5 to 0 eV": 1.06, "−0.3 to 0 eV": 0.61, "0 to 0.3 eV": 0.66, "0 to 1.5 eV": 0.91}, "shares_at_the_fermi_level_percent": {"Y 4d": 67, "In 5p": 16, "Co 3d": 4, "the rest": 12}, "states_at_the_fermi_level_per_eV_per_atom_of_its_element": {"Y 4d": 0.56, "Co 3d": 0.18, "In 5s": 0.01, "In 5p": 0.34}}, "ground_state": {"method": "r²SCAN", "program": "our DFT code", "energy_above_hull_meV_per_atom": 53, "magnetic_order": "antiferromagnetic"}, "notes_on_the_results": {"notes": ["Within 1.5 eV of the Fermi level the density of states, per eV and atom and averaged over about 0.1 eV, is highest (1.61) at −1.30 eV. It stays above half of that from −1.58 to −0.28 eV, which reaches beyond those 1.5 eV. Within 1.5 eV of the Fermi level it is lowest (0.44) at +0.35 eV.", "The remaining notes are on the crystal's structure and ground state.", "The crystal's relaxation moved far from the starting structure."]}, "run_times": {"this_property": ["Our DFT code, r²SCAN single point with density of states (16 atoms, 105 k-points, 780-point k-mesh for the density of states, spin-polarised): 5.8 min on 16 vCPUs (Intel Xeon)."]}}